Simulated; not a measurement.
{"formula": "CaY3Ir", "space_group": "P2_1/m", "property": "relaxed structure and formation energy", "method": {"name": "r²SCAN", "program": "dft", "known_error": "On alloys and other crystals with few anions or none in our tests, it missed measured formation enthalpies by 0.05 eV per atom and volumes by 1.5% on average. Its competing phases and elements may have used any of our builds. Put on one zero, their energies agreed within 0.13 meV per atom in nine of ten, but about one magnetic run in fifty ended in another state."}, "notes": ["The values with spin–orbit coupling rest on a further run, with no atom moved and the spins started along c. All the others leave it out.", "The hull is built from a list of measured and predicted phases of these elements, in the same method. Most of those were relaxed by a learned potential and then loosely by DFT, which in a few left the potential's cell as it was.", "In our tests the cohesive energies of 22 transition metals missed by 0.4 eV per atom on average, and a compound carries its elements' errors in proportion.", "The states at the Fermi level are averaged over about 0.1 eV.", "A label such as Y1 counts that element's sites, in the structure's order.", "The formation energy is relative to fcc Ca, hcp Y (ferromagnetic in r²SCAN, unlike the real metal; the moments lower that metal by about 40 meV per Y atom) and fcc Ir.", "Our list of phases has no other structure of this formula, so none was compared."], "caution": "Some of these results are doubtful; see the notes after them.", "values": {"formation_energy_eV_per_atom": -0.432, "energy_above_hull_meV_per_atom": 48, "cohesive_energy_eV_per_atom": 4.75, "band_gap_eV": 0.0, "states_at_fermi_level_per_eV_per_atom": 0.84, "unenhanced_sommerfeld_coefficient_mJ_per_K2_per_mol_of_atoms": 1.97, "density_g_per_cm3": 5.43, "volume_Å3_per_atom": 30.53, "magnetic_order": "ferromagnetic", "kind_of_order_is_decided_in_this_method": false, "net_moment_μB_per_formula_unit": 0.51, "formation_energy_with_spin_orbit_eV_per_atom": -0.424, "band_gap_with_spin_orbit_eV": 0.0, "states_at_fermi_level_with_spin_orbit_per_eV_per_atom": 0.82, "dimensions_of_bonding": 3, "is_polar": false, "nearest_neighbours_Å": {"Y–Ir": 2.85, "Ca–Y": 3.63}, "neighbours": {"Ca": "8 Y at 3.63 to 3.85 Å and 4 Ca (2 at 3.76 and 2 at 3.84 Å)", "Y1": "2 Ir at 2.85 Å (82° apart), 6 Y at 3.47 to 3.82 Å and 3 Ca (1 at 3.63 and 2 at 3.81 Å)", "Y2": "3 Ir (1 at 2.88 and 2 at 2.89 Å), 7 Y at 3.39 to 3.76 Å and 3 Ca (2 at 3.75 and 1 at 3.85 Å)", "Y3": "2 Ir at 2.86 Å (82° apart), 9 Y at 3.47 to 3.82 Å and 2 Ca at 3.85 Å", "Ir": "7 Y at 2.85 to 2.89 Å"}, "shortest_distances_of_other_pairs_Å": {"Ir–Ir": 3.76}, "lowest_mixture_of_other_formulas": [{"formula": "Y5Ir2", "space_group": "C2/c", "share_of_atoms": 0.7, "formation_energy_eV_per_atom": -0.685, "structure_is_from": "the Materials Project"}, {"formula": "Ca", "share_of_atoms": 0.2}, {"formula": "Y", "share_of_atoms": 0.1}], "energy_above_that_mixture_meV_per_atom": 48}, "structure": {"cell": {"a": 9.066, "b": 3.763, "c": 9.27, "beta": 105.1}, "sites": [["Ca", "2e", 0.0243, 0.25, 0.1852], ["Y", "2e", 0.2, 0.25, 0.5844], ["Y", "2e", 0.3396, 0.25, 0.976], ["Y", "2e", 0.5957, 0.25, 0.6664], ["Ir", "2e", 0.5956, 0.25, 0.2357]], "relaxed_in": "r²SCAN", "before_relaxation": {"source": "a calculated one from the Alexandria database", "space_group": "P-1", "cell": {"a": 3.793, "b": 8.866, "c": 9.443, "alpha": 101.01, "beta": 100.83, "gamma": 90.27}, "sites": [["Ca", "2i", 0.0088, 0.2965, 0.4794], ["Y", "2i", 0.2125, 0.84, 0.917], ["Y", "2i", 0.3279, 0.5151, 0.1643], ["Y", "2i", 0.3921, 0.9222, 0.2958], ["Ir", "2i", 0.1994, 0.2621, 0.8946]]}}, "notes_on_the_results": {"notes": ["DFT reaches this structure both by itself and after a learned potential has taken the relaxation's first steps. No distortion of lower symmetry was looked for, except any that an order of spins or orbitals brings, so the crystal may be unstable against one.", "A rougher run with slight opposed spins ended close enough in energy to parallel spins that those may not be the lowest, so the kind of order isn't decided.", "The crystal's relaxation began in space group P-1 with 10 atoms in the primitive cell, and ended within 0.03 Å of the higher symmetry of space group P2_1/m.", "DFT often gives a metal weak moments that the real one lacks, so this one's may not be real."]}, "run_times": {"relaxation_and_ground_state": ["The learned potential PET-MAD, first guess at the structure, which DFT may not use (10 atoms): 14 s on 4 vCPUs (AMD EPYC).", "r²SCAN single point, 3 runs (10 atoms): from 24 s (100 k-points, light settings) to 81 s (32 k-points, spin-polarised) on 4 vCPUs (Intel Xeon), summing to 2.7 min.", "r²SCAN single point, 51 runs: from 13 s (10 atoms, 100 k-points, spin-polarised, light settings) to 5.8 min (20 atoms, 64 k-points, spin-polarised, light settings) on 16 vCPUs, summing to 79 min.", "r²SCAN relaxation, 29 runs: from 29 s (10 atoms, 128 k-points, 5 steps) to 7.6 min (20 atoms, 72 k-points, spin-polarised, 4 steps) on 16 vCPUs, summing to 85 min.", "r²SCAN single point with band energies (10 atoms, 330 k-points, bands at 214 k-points, spin-polarised): 44 s on 16 vCPUs (AMD EPYC).", "r²SCAN single point with density of states (10 atoms, 70 k-points, 560-point k-mesh for the density of states, spin-polarised): 1.7 min on 16 vCPUs (Intel Xeon).", "r²SCAN+SOC single point with density of states (10 atoms, 70 k-points, 560-point k-mesh for the density of states): 2.2 min on 16 vCPUs (Intel Xeon).", "Together these used 45 vCPU-hours."]}}